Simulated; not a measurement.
{"formula": "Mg4Ta2O9", "space_group": "P-3c1", "property": "the optical frequencies, with the atoms that move in each", "method": {"name": "lattice dynamics at Γ, starting from the crystal as relaxed in revPBE", "program": "our DFT code", "run_in": "revPBE", "as_run": ["Our DFT code calculated the vibrations at Γ by perturbation theory in revPBE, for the relaxed crystal."], "in_general": "The harmonic frequencies at the zone centre of the primitive cell are calculated in the ground state's own method and magnetic order, for a metal or an insulator. They leave out the longitudinal shift, anharmonicity and the rest of the zone, so they can't show that a crystal is stable. Against 15 or more crystals' measurements, r²SCAN's and HSE06's highest frequency was typically 2 or 3% off, more if soft. Our DFT code gives the force constants, or VASP the forces on displaced atoms, from which our own scripts take them. The scripts impose the crystal's symmetry and the acoustic sum rule, and find the modes."}, "notes": ["Our DFT code calculated the vibrations at Γ by perturbation theory in revPBE, for the relaxed crystal."], "values": {"lowest_optical_vibration_at_Γ_in_cm⁻¹": 70, "highest_vibration_at_Γ_without_the_longitudinal_shift_in_cm⁻¹": 776}, "structure": {"cell": {"a": 5.244, "c": 14.281}, "sites": [["Mg", "4d", "1/3", "2/3", 0.0168], ["Mg", "4d", "1/3", "2/3", 0.3083], ["Ta", "4c", 0, 0, 0.1431], ["O", "6f", 0.2872, 0, 0.25], ["O", "12g", 0.0286, 0.3436, 0.9149]], "relaxed_in": "revPBE", "starting_structure": "a measured one from the Crystallography Open Database"}, "notes_on_the_results": {"notes": ["Optical vibrations at Γ in cm⁻¹, each with the element that has the largest share of its kinetic energy: 70 (×2, 71% Ta), 73 (×2, 65% Ta), 108 (×2, 88% Ta), 113 (85% Ta), 176 (74% Ta), 179 (51% Ta), 181 (66% Mg), 194 (×2, 52% O), 197 (91% Mg), 205 (68% Mg), 214 (×2, 49% Mg), 231 (60% Mg), 236 (×2, 86% O), 244 (×2, 86% O), 251 (92% Mg), 271 (78% O), 273 (×2, 54% Mg), 279 (×2, 52% O), 286 (×2, 62% Mg), 293 (78% Mg), 298 (×2, 52% O), 299 (71% Mg), 300 (×2, 48% Mg), 307 (×2, 50% Mg), 326 (66% Mg), 330 (×2, 70% Mg), 331 (×2, 79% Mg), 331 (95% O), 345 (×2, 60% Mg), 351 (84% O), 354 (×2, 87% O), 366 (87% O), 370 (98% O), 371 (×2, 54% O), 384 (×2, 76% O), 384 (88% O), 387 (×2, 70% O), 398 (×2, 81% O), 405 (98% O), 423 (97% O), 439 (97% O), 448 (×2, 96% O), 450 (×2, 96% O), 479 (64% O), 544 (×2, 97% O), 545 (×2, 97% O), 581 (78% O), 583 (×2, 93% O), 586 (×2, 93% O), 599 (97% O), 603 (94% O), 632 (×2, 94% O), 633 (×2, 94% O), 656 (86% O), 723 (99% O), 769 (94% O), 773 (96% O), 776 (97% O). In a polar crystal these are the transverse frequencies.", "Each element's frequency in cm⁻¹, if one of its atoms moved in every primitive cell, all in step, with the other atoms held, as a root mean square over sites and directions: Mg 304, Ta 219 and O 464. The root mean square of all the frequencies at Γ, with the three acoustic ones as zero, is 400 cm⁻¹."]}, "run_times": {"this_calculation": ["Our DFT code, revPBE DFPT Γ-point phonons with their ground state (30 atoms, 36 k-points): 3.0 min on 16 vCPUs (AMD EPYC)."]}}